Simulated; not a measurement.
{"formula": "Cu4Ge", "space_group": "I4/m", "property": "electron–phonon coupling and superconductivity", "method": {"name": "Harmonic phonons and their coupling to the electrons by linear response in r²SCAN, without spin–orbit coupling, and then the isotropic Eliashberg equations, with an assumed μ* of 0.13, the conventional value (arXiv:cond-mat/9604124), which we take at the phonons' root mean square energy", "program": "dft", "known_error": "In our tests on 39 superconductors it gave 0.3 to 5.5 times the measured transition temperature, and typically 1.3 times, on 20 its λ was typically 1.5 times the value inferred from experiment, and a few metals that hardly superconduct, or don't, got transitions of up to 12 K."}, "notes": ["The mesh of phonons stands for a supercell 11 Å wide. The electrons' smearing of 0.4 eV, with which the phonons were calculated, can hide a weak charge-density wave. For the sums over the Fermi surface, the phonons and their coupling were interpolated onto a much denser mesh.", "A transition temperature of zero means that none was found down to 0.1 K."], "caution": "Some of these results are doubtful; see the notes after them.", "values": {"electron_phonon_coupling_lambda": 0.29, "lambda_by_the_element_that_moves": {"Cu": 0.23, "Ge": 0.06}, "three_lowest_branches_share_of_lambda_percent": 34, "most_strongly_coupled_share_of_the_zone_that_gives_half_of_lambda_percent": 43, "superconducting_temperature_K": 0.0, "superconducting_temperature_at_other_mu_star_K": {"0.10": 0, "0.16": 0}, "superconducting_temperature_anisotropic_K": 0.0, "sommerfeld_coefficient_with_phonon_enhancement_mJ_per_K2_per_mol_of_formula_units": 4.0, "states_of_both_spins_at_fermi_level_per_eV_per_atom": 0.26, "plasma_energy_eV": 7.2, "root_mean_square_fermi_speed_1e6_m_per_s": 0.96, "coupling_weighted_logarithmic_mean_phonon_energy_meV": 15, "coupling_weighted_root_mean_square_phonon_energy_meV": 17, "lambda_times_mean_square_phonon_energy_meV2": 83, "phonon_energy_below_which_half_of_lambda_lies_meV": 15, "highest_phonon_energy_meV": 30}, "structure": {"cell": {"a": 5.729, "c": 3.706}, "sites": [["Cu", "8h", 0.1952, 0.395, 0], ["Ge", "2a", 0, 0, 0]], "relaxed_in": "r²SCAN", "starting_structure": "a calculated one from the Alexandria database"}, "ground_state": {"method": "r²SCAN", "program": "dft", "energy_above_hull_meV_per_atom": 20, "magnetic_order": "none"}, "notes_on_the_results": {"notes": ["With an eighth of the points on the mesh for the Fermi surface, λ comes out within 1%. The full mesh's density of states is within 3% of the converged one. The phonons' own mesh wasn't refined. The phonons were calculated directly at none of the wavevectors that would double the primitive cell, so an instability there could be missed.", "The remaining notes are on the crystal's structure and ground state.", "The crystal's relaxation moved far from the starting structure.", "The crystal's relaxation began in space group C2/m with 5 atoms in the primitive cell, and ended within 0.03 Å of the higher symmetry of space group I4/m."]}, "run_times": {"this_property": ["r²SCAN single point, 2 runs (5 atoms): 4 s (160 k-points) and 7 s (1,440 k-points) on 4 vCPUs (AMD EPYC).", "r²SCAN relaxation (5 atoms, 640 k-points, 2 steps): 9 s on 4 vCPUs (AMD EPYC).", "r²SCAN DFPT electron–phonon coupling with its ground state, Boltzmann resistivity and Eliashberg equations (5 atoms, 9×9×9 k-mesh, 3×3×3 q-mesh, 22×22×22 fine k- and q-mesh): 26 min on 60 vCPUs (Intel Xeon).", "Together these used 26 vCPU-hours."]}}